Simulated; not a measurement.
{"formula": "MgSiP2", "space_group": "I-42d", "property": "an insulator's quasiparticle gap, as photoemission measures it", "method": {"name": "G₀W₀, starting from the crystal as relaxed in r²SCAN", "program": "dft", "settings": {"start": "HSE06"}, "as_run": ["G₀W₀ from HSE06, by the DFT code, on the structure that r²SCAN relaxed in the DFT code, with the screening's full dependence on frequency and without spin–orbit coupling or phonons."], "by_quantity": ["band gap, least direct gap: G₀W₀ from HSE06"], "in_general": "One step of many-body perturbation theory corrects a starting functional's band edges for screened exchange and correlation. Excitons, phonons and spin–orbit coupling, which usually lower absorption edges, are left out. Started from r²SCAN it averaged 0.1 eV above 24 simple solids' measured gaps, and started from HSE06 0.3, scattering by 0.2. From r²SCAN, shallow filled d levels left gaps too narrow, by 1.4 eV in CuCl and 0.5 in ZnO, probably partly because our basis is incomplete. The DFT code calculates the quasiparticle levels. Our own scripts extrapolate them in plane waves and k-points, interpolate the corrections onto the crystal's denser bands, and for heavy atoms may estimate spin–orbit coupling from its effect in r²SCAN."}, "notes": ["G₀W₀ from HSE06, by the DFT code, on the structure that r²SCAN relaxed in the DFT code, with the screening's full dependence on frequency and without spin–orbit coupling or phonons."], "values": {"band_gap_by_G₀W₀_from_HSE06_in_eV": 2.49, "least_direct_gap_by_G₀W₀_from_HSE06_in_eV": 2.49, "excess_of_the_least_direct_gap_over_the_band_gap_by_G₀W₀_from_HSE06_in_eV": 0}, "structure": {"cell": {"a": 5.721, "c": 10.195}, "sites": [["Mg", "4a", 0, 0, 0], ["Si", "4b", 0, 0, 0.5], ["P", "8d", 0.2927, 0.25, 0.125]], "relaxed_in": "r²SCAN", "starting_structure": "a calculated one from the Open Quantum Materials Database"}, "notes_on_the_results": {"notes": ["Band gap by G₀W₀: 2.49 eV, direct, at Γ.", "In HSE06, G₀W₀'s two edge states lie 2.00 eV apart. With bare exact exchange in place of HSE06's exchange and correlation they would lie 7.1 eV apart, so screening takes back 4.6 eV. The quasiparticles' weights Z are 0.78 at the top and 0.81 at the bottom.", "Convergence: 32 k-points, with the screening and the empty bands cut off at 100 eV, give an unconverged 2.25 eV. Extrapolating the mesh, from 16 and 32 points, changes that by +0.05 eV. Extrapolating the basis, by runs with harder PAW files and cutoffs of up to 260 eV on a coarser mesh, from r²SCAN, and by a remainder that is fitted to higher cutoffs in small cells, changes it by +0.19 eV. The numerical error is about ±0.07 eV, mostly from the basis."], "on_the_method": {"caveats": ["The numerical error is about ±0.07 eV, mostly from the basis."], "uncertainty_of_the_calculation": {"band gap": "0.07 eV"}}}, "run_times": {"this_calculation": ["G₀W₀@HSE06 quasiparticle energies with their ground state, 2 runs (8 atoms, 403 bands, 100 eV screening cutoff): 5.9 min (16 k-points) and 11 min (32 k-points) on 4 vCPUs (Intel Xeon).", "G₀W₀@r²SCAN quasiparticle energies with their ground state, 4 runs (8 atoms, 4 k-points): from 19 s (403 bands, 100 eV screening cutoff) to 6.6 min (1,612 bands, 260 eV screening cutoff) on 4 vCPUs (Intel Xeon), summing to 9.1 min.", "r²SCAN single point with band energies (8 atoms, 75 k-points, bands at 6 k-points): 7 s on 4 vCPUs (Intel Xeon).", "Together these used 1.8 vCPU-hours."]}}